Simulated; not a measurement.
{"formula": "Cs3NdAc2Se6", "space_group": "C2/m", "property": "refractive index and optical absorption", "method": {"name": "r²SCAN+rVV10 by independent particles, moved to HSE06's gap, without excitons, local fields, phonons or spin–orbit coupling", "program": "our DFT code", "known_error": "We have no test with 4f electrons held in the core, and in our tests on 54 other crystals with direct gaps over 1.2 eV, it missed the refractive index measured below the gap by 3% on average."}, "notes": ["The 4f electrons of Nd are held in the core, so every transition from or to them is missing, and the real crystal can absorb light below these onsets.", "The onsets share the error of HSE06's gap. In our tests on six semiconductors with 4f electrons in the core, HSE06's gap was narrower than the measured one, mostly an edge of absorption, by 0.35 eV on average and by up to 0.6.", "Coordinates of k are in the reciprocal axes of the conventional cell.", "The remaining notes are on the crystal's structure and ground state.", "Nd is calculated as trivalent, with its 4f electrons held in the core, so their moment and levels are left out. Its PAW file is pslibrary's, regenerated with an added f projector that was set by agreement with VASP.", "The gap in r²SCAN+rVV10 is usually too narrow, but the 4f levels that are left out, above all Pr's and Tb's, can really lie inside a wide gap, and make the real one narrower still.", "With spin–orbit coupling a gap in r²SCAN+rVV10 is usually too narrow, so it needn't be nearer the real one than the gap without.", "The ground state's values with spin–orbit coupling are our DFT code's without it, plus the changes that VASP finds in r²SCAN, since our DFT code can't add it with our PAW files that hold 4f electrons in the core."], "caution": "Some of these results are doubtful; see the notes after them.", "values": {"refractive_index_at_long_wavelengths": 2.2, "electronic_permittivity": 4.83, "refractive_index_at_589_nm": 2.32, "refractive_index_at_589_nm_by_polarisation": {"perpendicular to the ab plane": 2.26, "along b": 2.36, "along a": 2.36}, "birefringence_at_long_wavelengths": 0.076, "birefringence_at_589_nm": 0.103, "abbe_number": 12, "onset_of_direct_absorption_at_1_per_μm_eV": 3.25, "onset_above_band_gap_eV": 0.26, "onset_of_direct_absorption_at_10_per_μm_eV": 3.43, "direct_absorption_at_589_nm_per_μm": 0, "efficiency_of_an_ideal_solar_cell_0.5_μm_thick_by_direct_absorption_percent": 2.4}, "structure": {"cell": {"a": 7.821, "b": 13.545, "c": 8.745, "beta": 107.35}, "sites": [["Cs", "2a", 0, 0, 0], ["Cs", "4g", 0, 0.3316, 0], ["Nd", "2d", 0, 0.5, 0.5], ["Ac", "4h", 0, 0.1665, 0.5], ["Se", "4i", 0.244, 0, 0.6971], ["Se", "8j", 0.2263, 0.3391, 0.6962]], "relaxed_in": "r²SCAN+rVV10", "starting_structure": "a calculated one from the Alexandria database"}, "ground_state": {"method": "r²SCAN+rVV10", "program": "our DFT code", "energy_above_hull_meV_per_atom": 5, "magnetic_order_without_4f_moments": "none"}, "notes_on_the_results": {"notes": ["Every transition is moved up by 0.51 eV, which makes the least direct gap 3.18 eV, as in HSE06. The band gap in HSE06 is 2.99 eV, and without phonons nothing is absorbed between the two.", "The transition across r²SCAN+rVV10's least direct gap, at a point near k = (0.5, 0.37, −0.5), is weak: its Kane energy 2|p|²/m is 0.01 eV, as a mean over polarisations. The first transition at that point whose mean Kane energy is 1 eV or more lies 0.12 eV higher.", "The polarisations' onsets lie close together: their spread, from where one reaches 1 per μm to where all do, is 0.02 eV.", "Up to 10 eV, the mean ε₂, smoothed by 0.1 eV, has peaks of 5.1 at 4.2 eV and 7.6 at 7.0 eV.", "Sunlight (AM1.5G) offers 1.9 mA/cm² above the band gap of 2.99 eV, of which a film 500 nm thick on a mirror, with no reflection at its front, absorbs 1.0 by direct transitions. With only the radiative loss of a perfect absorber with that gap, a film's efficiency would be 2.4%.", "Spin–orbit coupling, which is left out, narrows the least direct gap by an estimated 0.14 eV, and may move the onsets by as much.", "The remaining notes are on the crystal's structure and ground state.", "The ground state's band edges weren't searched for again with spin–orbit coupling, so its gap with that may be too wide."]}, "run_times": {"this_property": ["Our DFT code, HSE06 single point with band energies (12 atoms, 3×3×3 k-mesh, bands at 7 k-points): 8.0 min on 32 vCPUs (Intel Xeon).", "Our DFT code, r²SCAN+rVV10 single point with independent-particle optics, 2 runs (12 atoms, 36 k-points): 1.7 min (1 k-point for the optics, 59 empty bands) and 37 min (104 empty bands, k·p interpolation between the k-points) on 4 vCPUs (Intel Xeon).", "Together these used 6.8 vCPU-hours."]}}